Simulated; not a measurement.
{"formula": "Ga2AlCrSe6", "space_group": "C2/c", "property": "magnetic ground state among collinear orders", "method": {"name": "r²SCAN", "program": "dft", "known_error": "On insulators without a U in our tests, it told rightly whether a magnet has a net moment or is an antiferromagnet in 124 of 135, missed measured ordered moments by 0.4 μB on average, and gave an order to 9 of 22 that really have none. Its competing phases and elements may have used any of our builds. Put on one zero, their energies agreed within 0.13 meV per atom in nine of ten, but about one magnetic run in fifty ended in another state."}, "notes": ["The moments are spins alone, and a site's is that within a sphere whose radius is about 0.4 of its atom's shortest bond.", "A label such as Se1 counts that element's sites, in the structure's order."], "caution": "Some of these results are doubtful; see the notes after them.", "structure": {"cell": {"a": 12.277, "b": 11.283, "c": 6.539, "beta": 100.63}, "sites": [["Ga", "8f", 0.1814, 0.0936, 0.2971], ["Al", "4e", 0, 0.7589, 0.25], ["Cr", "4e", 0, 0.4116, 0.25], ["Se", "8f", 0.1103, 0.4137, 0.6224], ["Se", "8f", 0.1228, 0.2676, 0.1004], ["Se", "8f", 0.1291, 0.091, 0.6302]], "relaxed_in": "r²SCAN", "starting_structure": "a calculated one from the Alexandria database"}, "values": {"magnetic_order": "antiferromagnetic", "kind_of_order_is_decided_in_this_method": true, "net_moment_μB_per_formula_unit": 0.0, "site_moments_μB": {"Cr": [2.92, -2.92], "Se1": [0.07, -0.07], "Se2": [0.04, -0.04]}, "list_of_orders": [{"order": "the ground state's order (spins opposed in none of the Cr–Cr pairs at 3.83 Å and all at 7.37 Å)", "energy_meV_per_magnetic_atom": -1.6}, {"order": "spins opposed in none of the Cr–Cr pairs at 3.83 Å and half at 7.37 Å", "energy_meV_per_magnetic_atom": -0.9}, {"order": "parallel spins", "energy_meV_per_magnetic_atom": 0}, {"order": "spins opposed in 1/4 of the Cr–Cr pairs at 3.83 Å and half at 7.37 Å", "energy_meV_per_magnetic_atom": 2.8}, {"order": "spins opposed in all of the Cr–Cr pairs at 3.83 Å and all at 7.37 Å", "energy_meV_per_magnetic_atom": 18.4}]}, "ground_state": {"method": "r²SCAN", "program": "dft", "energy_above_hull_meV_per_atom": 79}, "notes_on_the_results": {"notes": ["By their coarse meshes of k-points, the list's energies can be several meV off.", "Spins are parallel out to 6.54 Å, and opposed in all of the Cr–Cr pairs at 7.37 Å and in all at 8.31 Å. The spins form alternating (100) layers, 6.0 Å apart.", "This is the lowest state found from 11 collinear starts. The list's distances and energies, per Cr, are from rougher runs with fewer k-points, on the structure relaxed from parallel spins. With the full k-points, and relaxed only where that promised a gain, this state lies 1.5 meV per Cr below parallel spins. Relaxing this order promised next to no gain, so its structure is the one to which the parallel start relaxed. The list leaves out further states, from +6.3 up.", "Without a U, the gap in r²SCAN of a compound with moments on an open d shell can be several times too narrow."]}}